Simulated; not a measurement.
{"material": "LaScO₃/BaTi₀.₂₅Ge₀.₇₅O₃ on BaTi₀.₂₅Ge₀.₇₅O₃(001)", "family": "junctions of perovskite oxides", "design": {"substrate": "BaTi0.25Ge0.75O3", "face": "001", "first": "LaScO3", "second": "BaTi0.25Ge0.75O3"}, "junction": "LaScO₃/BaTi₀.₂₅Ge₀.₇₅O₃ on BaTi₀.₂₅Ge₀.₇₅O₃(001)", "structure": "perovskite", "substrate": "BaTi₀.₂₅Ge₀.₇₅O₃", "face": "(001)", "method": {"program": "dft", "version": "0.2.0 for most permittivities and relaxations of superlattices", "settings": "PAW at 520 eV. Each layer is relaxed in r²SCAN as a strained bulk crystal. Its band edges are those of a dielectric-dependent hybrid, which is PBE0 with its share of exact exchange set once to the inverse of the layer's electronic permittivity in r²SCAN. r²SCAN adds the shifts from a finer k-mesh and from spin–orbit coupling. The potentials at the atoms of an r²SCAN superlattice line up the two layers, whose middles are held while the interfaces relax, and the barriers are the mean of its two interfaces'."}, "check_against_measurements": {"summary": "The barrier for holes was compared with five measured junctions (Schafranek et al., 2011; Treske et al., 2015; Baniecki et al., 2017; Kim et al., 2019; Hoffmann et al., 2026), which are too few for a verdict. Two of the five are photoemission values that their authors think 0.3 and 0.4 eV too small, and two more junctions were left out since laboratories disagree. Its mean error was 0.58 eV in a value, more than the measured values' mean size of 0.34 eV, and 0.43 eV in a change between two junctions, which beats predicting no change (0.73 eV) only through one of the five. Two barriers calculated as 1.1 eV were measured as 0.16 and 0.30 eV, and one calculated as −0.54 eV as 0.15 eV. HSE06, which hadn't been chosen beforehand, did better on the same five, with 0.37 eV in a value and 0.16 eV in a change. The barrier for electrons did worse than predicting no change, with a mean error of 1.2 eV on six junctions, whose values were derived from valence offsets and gaps, or from tunnelling fits that their authors call underestimates (Kim et al., 2017 and 2019; Cho et al., 2021). Alloys and the gaps are unchecked.", "properties": {"barrier for holes": {"bar": "missed, with too few cases, an error in a change of 0.43 eV, against a bar of 0.35 and 0.73 for predicting no change, and an error in a value of 0.58 eV, against a bar of 0.17", "least_change_taken_as_resolved": "0.75 eV"}}, "failed": {"barrier for electrons": "an error in a change of 0.83 eV, against a bar of 0.13 and 0.27 for predicting no change"}}, "warnings": "An alloy is one small ordered cell, the interfaces are undoped, and the atoms don't vibrate. Whether a layer could be grown, or would relax its strain, separate or take another structure, is untested. Each bulk layer keeps a centre of inversion, so a ferroelectric is calculated unpolarised. The superlattice's free planes can polarise. In five junctions with a titanate, barring their moves in the plane changed the r²SCAN line-up by up to 0.05 eV. Relaxed in the DFT code's r²SCAN, eleven alloys' lattice constants lay from 0.1% below to 0.8% above the interpolated ones, so an alloy's strains can be out by that much. Two B cations in equal amounts are in rock-salt order, whose gap may be far from a random alloy's. The layers share an AO plane at one interface and a BO₂ plane at the other, and the barriers are the mean of the two. Those planes leave no charge even where the cations' valences differ, so any electron gas is left out.", "definitions": "The barrier for electrons is the second layer's conduction edge less the first's, and that for holes is the first's valence edge less the second's. Of the four methods, the last is the result, and the only one that the check against measurements speaks of. The substrate only sets the lattice in the plane. Strain is positive under tension, against a lattice that in an alloy is interpolated linearly between calculated ones.", "barriers_from_the_first_layer_into_the_second_eV": {"r²SCAN": {"electrons": -2.686, "holes": 0.189}, "HSE06": {"electrons": -3.112, "holes": 0.314}, "dielectric-dependent hybrid": {"electrons": -3.156, "holes": 0.175}, "that hybrid with spin–orbit coupling": {"electrons": -3.161, "holes": 0.18}}, "calculated_alignment": "staggered (type II)", "layers": [{"material": "LaScO₃", "is_an_ordered_model_of_an_alloy": false, "strains_along_the_cell_vectors_in_the_plane_percent": [-2.88, -2.88], "principal_strains_in_the_plane_percent": [-2.88, -2.88], "strain_along_the_growth_percent": 2.49, "mean_bonds_A": {"Sc–O": 2.08}, "mean_B_O_B_angles_degrees": {"in the plane": 147.7, "across the plane": 151.7}, "electronic_permittivity_r2scan": 4.66, "share_of_exact_exchange": 0.215, "orbitals_of_the_edges_r2scan": {"valence": {"O 2p": 0.958, "Sc 3p": 0.005, "La 5p": 0.011, "La 5d": 0.019, "La 4f": 0.006}, "conduction": {"O 2p": 0.029, "Sc 3d": 0.633, "La 5d": 0.12, "La 4f": 0.217}}, "gap_eV": {"r²SCAN": 4.498, "HSE06": 5.824, "dielectric-dependent hybrid": 6.212, "that hybrid with spin–orbit coupling": 6.212}, "structure_before_relaxing_A": {"symbols": ["O", "O", "O", "O", "O", "O", "O", "O", "O", "O", "O", "O", "Sc", "Sc", "Sc", "Sc", "La", "La", "La", "La"], "cell": [[5.568, 0.0, 0.0], [0.0, 5.568, 0.0], [0.0, 0.0, 8.250301]], "positions": [[1.2528, 1.5312, -0.206275], [4.0368, 1.2528, 0.206275], [1.5312, 4.3152, -0.206275], [4.3152, 4.0368, 0.206275], [0.278376, 0.0, 2.062575], [2.505624, 2.784, 2.062575], [1.2528, 1.5312, 4.331426], [4.0368, 1.2528, 3.918876], [1.5312, 4.3152, 4.331426], [4.3152, 4.0368, 3.918876], [-0.278376, 0.0, 6.187726], [3.062376, 2.784, 6.187726], [0.0, 0.0, 0.0], [2.784, 2.784, 0.0], [0.0, 0.0, 4.125151], [2.784, 2.784, 4.125151], [2.784, 0.0, 2.062575], [0.0, 2.784, 2.062575], [2.784, 0.0, 6.187726], [0.0, 2.784, 6.187726]]}, "structure_after_relaxing_A": {"symbols": ["O", "O", "O", "O", "O", "O", "O", "O", "O", "O", "O", "O", "Sc", "Sc", "Sc", "Sc", "La", "La", "La", "La"], "cell": [[5.568, 0.0, 0.0], [0.0, 5.568, 0.0], [0.0, 0.0, 8.309161]], "positions": [[1.124887, 1.661512, 7.884137], [3.908887, 1.122488, 0.425024], [1.659113, 4.445512, 7.884137], [4.443113, 3.906488, 0.425024], [0.506494, 0.130849, 2.07729], [2.277506, 2.914849, 2.07729], [1.124887, 1.661512, 4.579605], [3.908887, 1.122488, 3.729556], [1.659113, 4.445512, 4.579605], [4.443113, 3.906488, 3.729556], [5.061506, -0.130849, 6.231871], [3.290494, 2.653151, 6.231871], [0.0, -0.0, -0.0], [2.784, 2.784, -0.0], [-0.0, -0.0, 4.154581], [2.784, 2.784, 4.154581], [2.847141, -0.20857, 2.07729], [-0.063141, 2.57543, 2.07729], [2.720859, 0.20857, 6.231871], [0.063141, 2.99257, 6.231871]]}}, {"material": "BaTi₀.₂₅Ge₀.₇₅O₃", "is_an_ordered_model_of_an_alloy": true, "strains_along_the_cell_vectors_in_the_plane_percent": [0.0, 0.0], "principal_strains_in_the_plane_percent": [0.0, 0.0], "strain_along_the_growth_percent": -0.16, "mean_bonds_A": {"Ti–O": 2.004, "Ge–O": 1.955}, "mean_B_O_B_angles_degrees": {"in the plane": 180.0, "across the plane": 180.0}, "electronic_permittivity_r2scan": 5.1, "share_of_exact_exchange": 0.196, "orbitals_of_the_edges_r2scan": {"valence": {"O 2p": 1.0}, "conduction": {"O 2s": 0.167, "O 2p": 0.24, "Ti 4s": 0.03, "Ti 3d": 0.019, "Ge 4s": 0.529, "Ba 6s": 0.009}}, "gap_eV": {"r²SCAN": 2.0, "HSE06": 3.026, "dielectric-dependent hybrid": 3.23, "that hybrid with spin–orbit coupling": 3.231}, "structure_before_relaxing_A": {"symbols": ["O", "O", "O", "O", "O", "O", "O", "O", "O", "O", "O", "O", "Ti", "Ge", "Ge", "Ge", "Ba", "Ba", "Ba", "Ba"], "cell": [[5.568, 0.0, 0.0], [0.0, 5.568, 0.0], [0.0, 0.0, 7.874]], "positions": [[1.2528, 1.5312, -0.196859], [4.0368, 1.2528, 0.196859], [1.5312, 4.3152, -0.196859], [4.3152, 4.0368, 0.196859], [0.278388, 0.0, 1.9685], [2.505612, 2.784, 1.9685], [1.2528, 1.5312, 4.133859], [4.0368, 1.2528, 3.740141], [1.5312, 4.3152, 4.133859], [4.3152, 4.0368, 3.740141], [-0.278388, 0.0, 5.9055], [3.062388, 2.784, 5.9055], [0.0, 0.0, 0.0], [2.784, 2.784, 0.0], [0.0, 0.0, 3.937], [2.784, 2.784, 3.937], [2.784, 0.0, 1.9685], [0.0, 2.784, 1.9685], [2.784, 0.0, 5.9055], [0.0, 2.784, 5.9055]]}, "structure_after_relaxing_A": {"symbols": ["O", "O", "O", "O", "O", "O", "O", "O", "O", "O", "O", "O", "Ti", "Ge", "Ge", "Ge", "Ba", "Ba", "Ba", "Ba"], "cell": [[5.568, 0.0, 0.0], [0.0, 5.568, 0.0], [-3e-06, 8e-06, 7.861071]], "positions": [[1.416256, 1.416263, 7.861069], [4.151725, 1.416275, 2e-06], [1.416273, 4.151732, 7.861068], [4.151741, 4.151745, 1e-06], [1e-06, 5e-06, 2.005241], [2.783997, 2.784001, 1.993712], [1.391961, 1.391966, 3.930537], [4.176386, 1.391618, 3.930532], [1.391611, 4.17639, 3.930539], [4.176036, 4.176041, 3.930534], [5.567997, 3e-06, 5.85583], [2.784, 2.784006, 5.867359], [0.0, -0.0, -0.0], [2.784, 2.784, -0.0], [-1e-06, 4e-06, 3.930535], [2.783999, 2.784004, 3.930535], [2.784, 2e-06, 1.987472], [-1e-06, 2.784003, 1.98747], [2.783997, 5e-06, 5.873599], [-2e-06, 2.784004, 5.873601]]}}], "superlattice": {"thicknesses_A": {"BaTi₀.₂₅Ge₀.₇₅O₃": 21.6, "LaScO₃": 27.0}, "atoms_held": [1, 3, 6, 8, 11, 14, 17, 20, 23, 26, 29, 31, 34, 36, 39, 42, 45, 48, 51, 53, 56, 59, 63, 66, 70, 73, 76, 79, 82, 85, 89, 92, 95, 98, 102, 105, 108, 111, 115, 118], "structure_before_relaxing_A": {"symbols": ["O", "O", "O", "O", "O", "O", "O", "O", "O", "O", "O", "O", "O", "O", "O", "O", "O", "O", "O", "O", "O", "O", "O", "O", "O", "O", "O", "O", "O", "O", "O", "O", "O", "Ti", "Ti", "Ti", "Ge", "Ge", "Ge", "Ge", "Ge", "Ge", "Ge", "Ge", "Ba", "Ba", "Ba", "Ba", "Ba", "Ba", "Ba", "Ba", "Ba", "Ba", "Ba", "O", "O", "O", "O", "O", "O", "O", "O", "O", "O", "O", "O", "O", "O", "O", "O", "O", "O", "O", "O", "O", "O", "O", "O", "O", "O", "O", "O", "O", "O", "O", "O", "O", "O", "O", "O", "O", "O", "O", "Sc", "Sc", "Sc", "Sc", "Sc", "Sc", "Sc", "Sc", "Sc", "Sc", "Sc", "Sc", "Sc", "La", "La", "La", "La", "La", "La", "La", "La", "La", "La", "La", "La", "La"], "cell": [[5.568, 0.0, 0.0], [0.0, 5.568, 0.0], [-8e-06, 2.2e-05, 48.622718]], "positions": [[1.416259, 1.416255, -2e-06], [1.416256, 1.416263, 7.861069], [1.416253, 1.416271, 15.72214], [4.151722, 1.416283, 7.861073], [4.151719, 1.416291, 15.722144], [1.416276, 4.151724, -3e-06], [1.416273, 4.151732, 7.861068], [1.41627, 4.15174, 15.722139], [4.151738, 4.151753, 7.861072], [4.151735, 4.151761, 15.722143], [1e-06, 5e-06, 2.005241], [-2e-06, 1.3e-05, 9.866312], [5.567995, 2.1e-05, 17.727383], [2.783997, 2.784001, 1.993712], [2.783994, 2.784009, 9.854783], [2.783991, 2.784017, 17.715854], [1.391961, 1.391966, 3.930537], [1.391958, 1.391974, 11.791608], [1.391955, 1.391982, 19.652679], [4.176386, 1.391618, 3.930532], [4.176383, 1.391626, 11.791603], [4.17638, 1.391634, 19.652674], [1.391611, 4.17639, 3.930539], [1.391608, 4.176398, 11.79161], [1.391605, 4.176406, 19.652681], [4.176036, 4.176041, 3.930534], [4.176033, 4.176049, 11.791605], [4.17603, 4.176057, 19.652676], [5.567997, 3e-06, 5.85583], [5.567994, 1.1e-05, 13.716901], [2.784, 2.784006, 5.867359], [2.783997, 2.784014, 13.72843], [2.783994, 2.784022, 21.589501], [-0.0, 0.0, 0.0], [5.567997, 8e-06, 7.861071], [5.567994, 1.6e-05, 15.722142], [2.783997, 2.784008, 7.861071], [2.783994, 2.784016, 15.722142], [-1e-06, 4e-06, 3.930535], [5.567996, 1.2e-05, 11.791606], [5.567993, 2e-05, 19.652677], [2.783999, 2.784004, 3.930535], [2.783996, 2.784012, 11.791606], [2.783993, 2.78402, 19.652677], [2.784, 2e-06, 1.987472], [2.783997, 1e-05, 9.848543], [2.783994, 1.8e-05, 17.709614], [5.567999, 2.784003, 1.98747], [5.567996, 2.784011, 9.848541], [5.567993, 2.784019, 17.709612], [2.783997, 5e-06, 5.873599], [2.783994, 1.3e-05, 13.73467], [5.567998, 2.784004, 5.873601], [5.567995, 2.784012, 13.734672], [5.567992, 2.78402, 21.595743], [1.124879, 1.661534, 23.270211], [1.124879, 1.661534, 31.579372], [1.124879, 1.661534, 39.888533], [3.908879, 1.12251, 24.120259], [3.908879, 1.12251, 32.42942], [3.908879, 1.12251, 40.738581], [3.908887, 1.122488, 0.425024], [1.659105, 4.445534, 23.270211], [1.659105, 4.445534, 31.579372], [1.659105, 4.445534, 39.888533], [4.443105, 3.90651, 24.120259], [4.443105, 3.90651, 32.42942], [4.443105, 3.90651, 40.738581], [4.443113, 3.906488, 0.425024], [0.506486, 0.130871, 25.772525], [0.506486, 0.130871, 34.081686], [0.506486, 0.130871, 42.390847], [2.277498, 2.914871, 25.772525], [2.277498, 2.914871, 34.081686], [2.277498, 2.914871, 42.390847], [1.124879, 1.661534, 28.27484], [1.124879, 1.661534, 36.584001], [1.124879, 1.661534, 44.893162], [3.908879, 1.12251, 27.424791], [3.908879, 1.12251, 35.733952], [3.908879, 1.12251, 44.043113], [1.659105, 4.445534, 28.27484], [1.659105, 4.445534, 36.584001], [1.659105, 4.445534, 44.893162], [4.443105, 3.90651, 27.424791], [4.443105, 3.90651, 35.733952], [4.443105, 3.90651, 44.043113], [5.061498, 5.437173, 21.617945], [5.061498, 5.437173, 29.927106], [5.061498, 5.437173, 38.236267], [5.061498, 5.437173, 46.545428], [3.290486, 2.653173, 29.927106], [3.290486, 2.653173, 38.236267], [3.290486, 2.653173, 46.545428], [5.567992, 2.2e-05, 23.695235], [5.567992, 2.2e-05, 32.004396], [5.567992, 2.2e-05, 40.313557], [2.783992, 2.784022, 23.695235], [2.783992, 2.784022, 32.004396], [2.783992, 2.784022, 40.313557], [2.784, 2.784, -0.0], [5.567992, 2.2e-05, 27.849816], [5.567992, 2.2e-05, 36.158977], [5.567992, 2.2e-05, 44.468138], [2.783992, 2.784022, 27.849816], [2.783992, 2.784022, 36.158977], [2.783992, 2.784022, 44.468138], [2.847133, 5.359452, 25.772525], [2.847133, 5.359452, 34.081686], [2.847133, 5.359452, 42.390847], [5.504851, 2.575452, 25.772525], [5.504851, 2.575452, 34.081686], [5.504851, 2.575452, 42.390847], [2.720851, 0.208592, 21.617945], [2.720851, 0.208592, 29.927106], [2.720851, 0.208592, 38.236267], [2.720851, 0.208592, 46.545428], [0.063133, 2.992592, 29.927106], [0.063133, 2.992592, 38.236267], [0.063133, 2.992592, 46.545428]]}, "structure_after_relaxing_A": {"symbols": ["O", "O", "O", "O", "O", "O", "O", "O", "O", "O", "O", "O", "O", "O", "O", "O", "O", "O", "O", "O", "O", "O", "O", "O", "O", "O", "O", "O", "O", "O", "O", "O", "O", "Ti", "Ti", "Ti", "Ge", "Ge", "Ge", "Ge", "Ge", "Ge", "Ge", "Ge", "Ba", "Ba", "Ba", "Ba", "Ba", "Ba", "Ba", "Ba", "Ba", "Ba", "Ba", "O", "O", "O", "O", "O", "O", "O", "O", "O", "O", "O", "O", "O", "O", "O", "O", "O", "O", "O", "O", "O", "O", "O", "O", "O", "O", "O", "O", "O", "O", "O", "O", "O", "O", "O", "O", "O", "O", "O", "Sc", "Sc", "Sc", "Sc", "Sc", "Sc", "Sc", "Sc", "Sc", "Sc", "Sc", "Sc", "Sc", "La", "La", "La", "La", "La", "La", "La", "La", "La", "La", "La", "La", "La"], "cell": [[5.568, 0.0, 0.0], [0.0, 5.568, 0.0], [-8e-06, 2.2e-05, 48.622718]], "positions": [[1.30121, 1.413262, 48.230156], [1.416256, 1.416263, 7.861069], [1.406432, 1.422507, 15.726321], [4.151722, 1.416283, 7.861073], [4.145576, 1.422535, 15.737442], [1.400228, 4.291186, 48.226245], [1.416273, 4.151732, 7.861068], [1.409426, 4.153396, 15.719629], [4.151738, 4.151753, 7.861072], [4.146932, 4.149878, 15.733316], [0.075171, 0.007041, 1.985674], [5.567998, 1.3e-05, 9.866312], [5.578322, -0.01046, 17.729934], [2.730348, 2.790527, 2.080703], [2.783994, 2.784009, 9.854783], [2.747375, 2.795307, 17.726104], [1.386181, 1.383624, 3.950518], [1.391958, 1.391974, 11.791608], [1.415712, 1.336095, 19.7282], [4.190592, 1.385358, 3.907383], [4.176383, 1.391626, 11.791603], [4.165533, 1.390943, 19.608614], [1.382557, 4.187661, 3.950649], [1.391608, 4.176398, 11.79161], [1.408924, 4.205504, 19.749546], [4.188345, 4.193563, 3.907328], [4.176033, 4.176049, 11.791605], [4.109115, 4.227539, 19.668173], [5.563003, 0.002066, 5.88029], [5.567994, 1.1e-05, 13.716901], [2.792811, 2.78615, 5.858162], [2.783997, 2.784014, 13.72843], [2.856307, 2.695492, 21.492021], [-0.062277, 0.024574, -0.087306], [5.567997, 8e-06, 7.861071], [5.569274, -0.000583, 15.723737], [2.783997, 2.784008, 7.861071], [2.780787, 2.786262, 15.716178], [5.5816, 0.004434, 3.919819], [5.567996, 1.2e-05, 11.791606], [5.544484, 0.017026, 19.664038], [2.76732, 2.788595, 3.938733], [2.783996, 2.784012, 11.791606], [2.801104, 2.800055, 19.651293], [2.794717, 0.006419, 1.989248], [2.783997, 1e-05, 9.848543], [2.77268, 0.006564, 17.703328], [5.55365, 2.789808, 1.990346], [5.567996, 2.784011, 9.848541], [5.566419, 2.79053, 17.729528], [2.789258, 0.002349, 5.873304], [2.783994, 1.3e-05, 13.73467], [5.564117, 2.786121, 5.873195], [5.567995, 2.784012, 13.734672], [5.577419, 2.813506, 21.653569], [1.109706, 1.676463, 23.637227], [1.124879, 1.661534, 31.579372], [1.122648, 1.661273, 39.895484], [3.893184, 1.059451, 23.837799], [3.908879, 1.12251, 32.42942], [3.908273, 1.122823, 40.748779], [4.189507, 1.330041, -0.01481], [1.80219, 4.534774, 23.356185], [1.659105, 4.445534, 31.579372], [1.658569, 4.446304, 39.893879], [4.471742, 3.880716, 24.08256], [4.443105, 3.90651, 32.42942], [4.440605, 3.906889, 40.749819], [4.266802, 4.186129, -0.020449], [0.464917, 0.049978, 25.77663], [0.506486, 0.130871, 34.081686], [0.492457, 0.123449, 42.391689], [2.3586, 2.941323, 25.772528], [2.277498, 2.914871, 34.081686], [2.282639, 2.910468, 42.385738], [1.131274, 1.664972, 28.238098], [1.124879, 1.661534, 36.584001], [1.059697, 1.707429, 44.841629], [3.910978, 1.10929, 27.381581], [3.908879, 1.12251, 35.733952], [3.870042, 1.075766, 44.097891], [1.670439, 4.440391, 28.276847], [1.659105, 4.445534, 36.584001], [1.70934, 4.492294, 44.846244], [4.480513, 3.879986, 27.465449], [4.443105, 3.90651, 35.733952], [4.473818, 3.863672, 44.109845], [5.407911, 5.583537, 21.507166], [5.066397, 5.444716, 29.927235], [5.061498, 5.437173, 38.236267], [5.186001, 5.509149, 46.539175], [3.296409, 2.641374, 29.927336], [3.290486, 2.653173, 38.236267], [3.176083, 2.68654, 46.499536], [5.637786, -0.039051, 23.713642], [5.567992, 2.2e-05, 32.004396], [5.563289, -0.000941, 40.308555], [2.763393, 2.763301, 23.712838], [2.783992, 2.784022, 32.004396], [2.785103, 2.783167, 40.308686], [2.786029, 2.813312, -0.054767], [5.568985, -0.008711, 27.844834], [5.567992, 2.2e-05, 36.158977], [5.586311, -0.014803, 44.453453], [2.814006, 2.788836, 27.848399], [2.783992, 2.784022, 36.158977], [2.755736, 2.767896, 44.454639], [2.861351, 5.380006, 25.687549], [2.847133, 5.359452, 34.081686], [2.841627, 5.353047, 42.395531], [5.563583, 2.57829, 25.772619], [5.504851, 2.575452, 34.081686], [5.503321, 2.569642, 42.400174], [2.795256, 0.072684, 21.579278], [2.723221, 0.204368, 29.917634], [2.720851, 0.208592, 38.236267], [2.758291, 0.126666, 46.558313], [0.073836, 2.991274, 29.908148], [0.063133, 2.992592, 38.236267], [-0.010033, 2.897572, 46.564397]]}}, "run_times": ["r²SCAN relaxation of a strained layer in the DFT code, 4 runs (20 atoms): 34 to 130 s each on 16 vCPUs (AMD EPYC, Intel Xeon).", "r²SCAN bands and permittivity of a strained layer in the DFT code, 2 runs (20 atoms): 59 to 73 s each on 16 vCPUs (AMD EPYC).", "r²SCAN, HSE06, dielectric-dependent hybrid and spin–orbit levels of a strained layer in the DFT code, 2 runs (20 atoms): 91 to 231 s each on 16 vCPUs (AMD EPYC, Intel Xeon).", "r²SCAN relaxation of the superlattice (120 atoms): 367 s on 16 vCPUs (Intel Xeon)."]}